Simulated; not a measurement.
{"formula": "K2CaCd2O4", "space_group": "C2/m", "property": "relaxed structure and formation energy", "method": {"name": "r²SCAN", "program": "dft", "known_error": "On oxides and halides in our tests, it missed measured formation enthalpies by 0.07 eV per atom and volumes by 1% on average. Its competing phases and elements may have used any of our builds. Put on one zero, their energies agreed within 0.13 meV per atom in nine of ten, but about one magnetic run in fifty ended in another state."}, "notes": ["A learned potential took the relaxation's first steps, and DFT finished it. No distortion of lower symmetry was looked for, except any that an order of spins or orbitals brings, so the crystal may be unstable against one.", "The hull is built from a list of measured and predicted phases of these elements, in the same method. Most of those were relaxed by a learned potential and then loosely by DFT, which in a few left the potential's cell as it was.", "A label such as O1 counts that element's sites, in the structure's order.", "The formation energy is relative to bcc K, fcc Ca, hcp Cd and O₂ molecules.", "Our list of phases has no other structure of this formula, so none was compared.", "The gap of an oxide of Zn, Cd, In or tetravalent Sn in r²SCAN is often half the real one."], "values": {"formation_energy_eV_per_atom": -1.7, "energy_above_hull_meV_per_atom": 22, "cohesive_energy_eV_per_atom": 3.62, "band_gap_eV": 1.68, "gap_is_direct": false, "least_direct_gap_eV": 1.72, "density_g_per_cm3": 4.27, "volume_Å3_per_atom": 17.59, "magnetic_order": "none", "dimensions_of_bonding": 3, "is_polar": false, "nearest_neighbours_Å": {"Cd–O": 2.08, "Ca–O": 2.42, "K–O": 2.65}, "neighbours": {"K": "5 O (1 at 2.65, 2 at 2.73 and 2 at 2.77 Å) [distorted KO₅ square pyramid]", "Ca": "6 O (4 at 2.42 and 2 at 2.46 Å) [CaO₆ octahedron, angles 83 to 97°]", "Cd": "4 O (1 at 2.08, 1 at 2.15 and 2 at 2.33 Å) [CdO₄, with angles of 93, 98, 102 and 161°]", "O1": "3 Cd (1 at 2.15 and 2 at 2.33 Å), 1 Ca at 2.46 Å and 2 K at 2.73 Å", "O2": "1 Cd at 2.08 Å, 2 Ca at 2.42 Å and 3 K (1 at 2.65 and 2 at 2.77 Å)"}, "shortest_distances_of_other_pairs_Å": {"Cd–Cd": 3.08, "Ca–Cd": 3.21, "K–K": 3.42, "K–Cd": 3.51, "Ca–Ca": 3.62, "K–Ca": 3.68}, "lowest_mixture_of_other_formulas": [{"formula": "K2CdO2", "space_group": "Pbcn", "share_of_atoms": 0.556, "formation_energy_eV_per_atom": -1.298, "structure_is_from": "the Materials Project"}, {"formula": "Ca3Cd2O5", "space_group": "C2/m", "share_of_atoms": 0.222, "formation_energy_eV_per_atom": -2.449, "structure_is_from": "OQMD"}, {"formula": "Ca2Cd3O5", "space_group": "C2/m", "share_of_atoms": 0.222, "formation_energy_eV_per_atom": -2.057, "structure_is_from": "OQMD"}], "energy_above_that_mixture_meV_per_atom": 22}, "structure": {"cell": {"a": 12.537, "b": 3.616, "c": 8.794, "beta": 127.43}, "sites": [["K", "4i", 0.1843, 0, 0.7959], ["Ca", "2a", 0, 0, 0], ["Cd", "4i", 0.3742, 0, 0.6248], ["O", "4i", 0.2167, 0, 0.3217], ["O", "4i", 0.4356, 0, 0.1122]], "relaxed_in": "r²SCAN", "before_relaxation": {"source": "a calculated one from the Alexandria database", "space_group": "C2/m", "cell": {"a": 12.723, "b": 3.677, "c": 8.971, "beta": 127.66}, "sites": [["K", "4i", 0.1829, 0, 0.795], ["Ca", "2a", 0, 0, 0], ["Cd", "4i", 0.3727, 0, 0.6278], ["O", "4i", 0.219, 0, 0.3215], ["O", "4i", 0.4351, 0, 0.1097]]}}, "notes_on_the_results": {"notes": ["Through its 6 O, Ca shares edges with 2 Ca and 4 Cd, and corners with 2 Cd. Through its 4 O, Cd shares edges with 2 Ca and 2 Cd, and corners with 1 Ca and 2 Cd (Cd–O–Cd 102°). That count leaves out K.", "No moments survive from a start with parallel spins.", "The band gap is indirect, from a point near k = (0.27, 0, 0.28) to Γ. The least direct gap lies at Γ. Here k is in the reciprocal axes of the conventional cell."]}, "run_times": {"relaxation_and_ground_state": ["The learned potential PET-MAD, first guess at the structure, which DFT may not use (9 atoms): 13 s on 4 vCPUs (AMD EPYC).", "r²SCAN single point, 2 runs (9 atoms): 15 s (60 k-points, spin-polarised) and 17 s (240 k-points) on 4 vCPUs (Intel Xeon).", "r²SCAN relaxation (9 atoms, 60 k-points, 5 steps): 20 s on 4 vCPUs (Intel Xeon).", "r²SCAN single point with band energies, 2 runs (9 atoms, 60 k-points): 12 s (bands at 24 k-points) and 27 s (bands at 139 k-points) on 4 vCPUs (Intel Xeon).", "Together these used 6.9 vCPU-minutes."]}}